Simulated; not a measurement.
{"formula": "CaCd3Br8", "space_group": "R-3m", "property": "orbital make-up of the electronic states", "method": {"name": "r²SCAN+rVV10, with Löwdin's projections of the states", "program": "our DFT code", "known_error": "In our tests on 61 crystals, our DFT code and VASP agreed within 0.05 eV on a centre and 1 point on a share nine times in ten, but another choice of orbitals often changes a share by 10 to 60% of itself, and typically moves a centre by 0.1 eV, or by 0.3 for an early metal's d and 0.7 for a metal's p."}, "notes": ["Our DFT code projects the states on free atoms' orbitals, made orthogonal by Löwdin's method, and our own script averages over energy, so counts and shares are approximate.", "A shell's centre is the mean energy of the middle 80% of its filled states, over all its element's atoms, and its marks are the means around their 10% and 90% points. Its count includes its share of the bonds, so a formally empty shell has one too.", "In our tests against measurement (in arXiv:1505.05245 and arXiv:2007.11150), r²SCAN put the d states of Zn and Cd 1.6 to 3.2 eV too high.", "Energies are from the valence-band top, and states are counted down to −17 eV. A shell may have gaps between its marks, so its centre is a mean and needn't be a level. Weight in a distant band can pull a mark far out, and the centre too.", "The shares of the highest filled and the lowest empty state are means over any states that are degenerate with them. Those within 0.3 eV can differ, since a flatter band nearby can outweigh that state.", "The empty d shell of Ca is projected on for the shares, and not for the counts.", "The d shell of Ca is wide enough to take in part of the neighbours' states, so its weight in the filled states can be too high.", "These states are calculated without spin–orbit coupling, which would split Br 4p.", "The remaining notes are on the crystal's structure and ground state.", "The gap of a halide in r²SCAN+rVV10 is typically 25 to 35% too narrow, by our tests."], "caution": "Some of these results are doubtful; see the notes after them.", "values": {"filled_shells": {"Cd 4d": {"electrons_per_atom": 10.0, "centre_eV": -6.93, "lower_mark_eV": -7.1, "upper_mark_eV": -6.8}, "Br 4p": {"electrons_per_atom": 5.6, "centre_eV": -1.29, "lower_mark_eV": -3.0, "upper_mark_eV": -0.2}}, "shares_within_0.3_eV_of_the_valence_band_top_percent": {"Br 4p": 96, "Cd 4d": 3, "the rest": 1}, "shares_within_0.3_eV_of_the_conduction_band_bottom_percent": {"Br 4p": 20, "Ca 3d": 2, "the rest": 78}, "shares_of_the_highest_filled_state_percent": {"Br 4p": 96, "Cd 4d": 3}, "shares_of_the_lowest_empty_state_percent": {"Br 4p": 18, "Ca 3d": 2, "the rest": 80}}, "structure": {"cell": {"a": 8.065, "c": 18.927}, "sites": [["Ca", "3a", 0, 0, 0], ["Cd", "9e", 0.5, 0, 0], ["Br", "6c", 0, 0, 0.2512], ["Br", "18h", 0.1617, 0.8383, 0.5832]], "relaxed_in": "r²SCAN+rVV10", "starting_structure": "a calculated one from the Alexandria database"}, "ground_state": {"method": "r²SCAN+rVV10", "program": "our DFT code", "energy_above_hull_meV_per_atom": 9, "magnetic_order": "none"}, "notes_on_the_results": {"notes": ["The rest of the states lies in shells that aren't named, such as most elements' outer s, or in no orbital, as between the atoms. At the conduction-band bottom it is so large that the named shells are a poor description. Most metals' empty p shells aren't projected on, so their neighbours' counts and shares take in part of that weight."]}, "run_times": {"this_property": ["Our DFT code, r²SCAN+rVV10 single point with density of states, 2 runs (12 atoms, 4×4×4 k-mesh, 9×9×9 k-mesh for the density of states): 28 to 30 s each on 16 vCPUs (Intel Xeon).", "Of these, the runs added for the analysis of the shells (methods run: r²SCAN+rVV10) used 7.5 vCPU-minutes.", "Of these, the runs added for the analysis of the band edges (methods run: r²SCAN+rVV10) used 8.0 vCPU-minutes.", "A calculation may also rest on runs that weren't added for it."]}}